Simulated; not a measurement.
{"film": "amorphous Ga–Zn oxide (Ga:Zn = 5:1)", "defect": "one or two trapped holes", "series": "Trapped holes in amorphous Ga–Zn oxide (Ga:Zn = 5:1), from site to site", "method": "Plane-wave PAW DFT in our DFT code, at the one k-point (¼, ¼, ¼) and at the film's own fixed lattice. r²SCAN found the structures, with the middle of a smooth cutoff at 330 eV in the searches and then at 540 eV. HSE06, DD-PBE0 and HISS are single points at those structures, at 510 eV. DD-PBE0 has 1/ε∞ = 0.309 of exact exchange, by the film's calculated ε∞, and HISS is a double range-separated hybrid. An even number of electrons was relaxed without spin, and then tested for a lower magnetic state in r²SCAN, but not in the hybrids. \"HSE06, relaxed\" is no single point, but has each structure converged again in HSE06. At each charge DFT relaxed starting structures about the site. Where a first round of those gave a form of the wanted sort, with an even number of electrons, a learned potential proposed more. The lowest form of that sort was taken, which needn't be the lowest in the cell. Where hops were searched, it then settled, step by step, into any lower minimum that it reaches with its charge kept, either over less than 0.2 eV or, if that minimum is no hop away, by a way no higher than its lowest hop. The film wasn't annealed about it. No atom comes or goes, and charge 0 is the perfect film. At +2 two O are bonded, as a peroxide. The first starts lay within about 3.5 Å of the chosen O, and were followed wherever they relaxed to. At +1 one hole is trapped, within 4.2 Å of the chosen O, and may lie on other atoms. A single hole counts as trapped if two atoms have at least 0.45 of its spin in r²SCAN, by Hirshfeld's moments. r²SCAN tends to spread a hole, and to distort the film too little about it. It may find none where a hybrid would, and the hybrids' single points may bind one too weakly. That, or a missed form, would make the correlation energy U too low. So a hole was also relaxed in HSE06 directly, with the metals pushed back from one O near the defect, and the spin set there. It began from r²SCAN's lowest minimum, or from the form with no hole, and r²SCAN's starts may include its result. In \"HSE06, relaxed\", levels and comparisons between sites take the lower of the two forms, unless that hole went over 4.2 Å away. Where it's over 0.1 eV the lower, those comparisons leave out the other methods' values that involve this charge, as a film's means always do. They leave out those values in every method where HSE06's hole didn't stay at the defect, and r²SCAN's lies over 0.2 eV above one that spread or went elsewhere. A formation energy has the Fermi level at the same method's conduction edge and has Kumagai and Oba's correction for a charge's images. A level (q/q′) is the Fermi level at which those charges' lowest forms tie. Unless they say otherwise, levels are counted from the same method's conduction edge in the perfect cell, with its atoms at rest, so a positive one is in the band. The valence edge is that cell's highest filled level, and a level under it means that the holes would rather be in the band. Two charges' forms may lie at different places, and what is calculated from both then includes the energy of that move. The edges are from a 2×2×2 mesh through Γ. Electrons that spread over more than a quarter of the atoms are the band's, and give no value. Atoms' charges and spins, lengths and harmonic wavenumbers are r²SCAN's, the last with all but the defect's own atoms held. A free energy adds the ideal gases, those atoms' modes and an O₂'s spin states, less the chosen O's three modes for each O of the film that those atoms include or replace, and no other change in the film's vibrations or edges. To see whether the glass itself had relaxed, each of r²SCAN's forms was undone and relaxed, which can miss a gain. A form one hop away wasn't, and may include one. It's the end of a hop that was recorded, and others may end lower. In, Ga and Zn count as bonded to O, F or N within 2.65, 2.35 and 2.5 Å, and to Cl within 0.35 more. Two anions are bonded within 2.1 Å, or 2.3 with Cl. A metal's count of O leaves out an added O₂. Its bond to O is broken or made if it passes that length by 0.15 Å on both sides. Coordinates are in Å from the middle of the defect's anions, or from the O that has most of a lone hole, as are a form's distances to the chosen site and to other forms. The film's change leaves out any atom that is added or taken out, with its bonds.", "film's_making": "The film is modelled by 8 cubic, periodic and stoichiometric cells of 174 atoms, with no surface and no hydrogen of their own. A learned potential cooled each from a melt, at 10 K/ps from 1,900 to 700 K, at no pressure. r²SCAN relaxed the cells to zero pressure, though a cube keeps a shear stress of about 1 GPa, and aged them: it put a vacancy (neutral, and +2) or a proton at each O, or a hydride beside each metal atom, relaxed, undid that and relaxed again, and kept any form that was over 0.04 eV lower with no O–O or metal–metal bond. A wider search can still find lower ones. A sputtered or ALD film isn't made so, and its structure may differ.", "known_errors": "At 30 sites of ten such defects in three compositions, r²SCAN's search was repeated with up to twice the starts and other random shakes. Of their 55 forms, 51 kept their energy within 0.05 eV. The other four differed by 0.3 to 0.5 eV (20 to 35% of r²SCAN's mean gap), two each way, so a search can miss a lower form. In cells four times as large, relaxed again in r²SCAN at the lower cutoff and with no new search, 55 formation energies moved by 0.13 eV, and 39 levels by 0.12 (root mean squares; both about 9% of that gap). Those of charged added O, of two holes and of two trapped electrons moved by up to 0.5. One lone hole spread further there. At the same structures, 16 r²SCAN levels differed in VASP by 0.04 eV, and 47 formation energies by 0.08 (root mean squares; 3 and 6% of that gap). From each method's conduction edge, 27 two-electron levels of added O, and of N, F or Cl in an O's place, lay on average 0.60 eV higher in r²SCAN than in the RPA with G₀W₀'s edge, and 0.42 higher in HSE06 (20 and 14% of G₀W₀'s gap). DD-PBE0's and HISS's differed from the RPA's by 2 and 4% of it (root mean squares).", "lab_check": "No energy or level of this defect in an amorphous film was compared with a measurement, so those and their trends with composition are unchecked. We found no sound measured energy of a peroxide of In, Ga or Zn. In crystals, the enthalpies of making Li₂O₂, SrO₂ and BaO₂ from their metals' oxides and O₂ were compared with measured ones, at 298 K and with r²SCAN's harmonic modes. HSE06's were too high by 0.29 eV for each added O (a root mean square; 49% of their size), which misses our bar of 0.2 eV, DD-PBE0's by 49%, HISS's by 41% and r²SCAN's by 27%. HSE06's changes between metals were off by 17% of the measured changes, within our bar of 50%. In crystalline β-Ga₂O₃ a spin resonance is put down to a hole that traps itself on one O, though that is disputed. r²SCAN's search found none there, which is a miss. HSE06's direct relaxation was added after that, and so doesn't count, but traps one, with its level 0.14 eV (3% of the gap) over the valence edge. HSE06's gap of amorphous InGaZnO₄ is 21% under measured ones, and DD-PBE0's and HISS's are 8 to 9% over.", "cell": {"atoms": "Ga60 Zn12 O102", "side_Å": 12.8, "film's_density_g/cm³": 5.2}, "site": "cell 8, site 171, an O that was chosen for having the largest share of its cell's highest filled level in r²SCAN", "that_O_in_the_perfect_film": {"its_metals_(and_how_many_O_each_has)": "Ga at 1.83 Å (5 O), Ga at 1.84 Å (4 O), Zn at 2.01 Å (5 O)", "Bader_charge_e": -1.33, "electron's_potential_energy_over_the_mean_at_O_eV": 0.23, "atoms_within_3.5_Å_of_it_xyz": "O 0.00 0.00 0.00; Ga 1.51 -0.08 -1.04; Ga 0.02 -0.73 1.69; Zn -0.53 1.94 0.02; O 1.19 1.99 -1.14; Ga -2.21 -0.06 -1.43; O -2.44 1.11 -0.02; O 0.27 -2.45 1.11; Ga -0.35 -2.67 -0.61; O 1.01 -1.99 -1.63; O -1.55 -0.07 2.42; O -2.05 -1.88 -0.83; O -1.02 0.65 -2.68; O 1.09 0.28 2.78; O 2.98 -0.94 -0.18; O 0.02 2.76 1.70; O 1.84 0.22 -2.84; Ga -3.11 0.27 1.47"}, "cell's_gap_eV": {"r²SCAN": 2.38, "HSE06": 3.63, "DD-PBE0": 4.95, "HISS": 4.63, "HSE06, relaxed": 3.66}, "calculated_static_permittivity_in_the_correction": 11.0, "charges": [{"charge": "+2", "starting_structures": "57", "it_is": "a peroxide ion", "bonds": ["O–O at 1.480 Å"], "its_anions": [{"atom": "O", "its_metals_(and_how_many_O_each_has)": "Ga at 1.90 Å (4 O), Ga at 2.10 Å (5 O)", "Bader_charge_e": -0.71}, {"atom": "O", "its_metals_(and_how_many_O_each_has)": "Ga at 1.98 Å (4 O), Ga at 2.01 Å (5 O)", "Bader_charge_e": -0.69}], "from_the_chosen_site_Å": 3.64, "film's_change": {"furthest_move": "Zn by 1.52 Å", "move_over_0.5_Å": "1 Zn, 6 O and 1 Ga", "bonds_broken": "6 Ga–O and 3 Zn–O", "bonds_made": "2 Ga–O and 2 Zn–O"}, "atoms_within_3.5_Å_xyz": "O -0.33 0.61 -0.25; O 0.33 -0.61 0.25; Ga 2.20 0.03 0.32; Ga -0.53 0.64 -2.14; Ga 0.01 -2.27 -0.83; Ga 0.14 2.50 0.54; O 1.70 1.56 1.23; O -0.57 -1.20 -2.36; O -1.39 1.16 2.28; O 2.60 -0.55 -1.36; O 0.98 -3.03 0.77; O -3.33 -0.33 0.26; O 0.93 1.32 -2.96; O 0.03 3.19 -1.17; O -1.67 -3.00 -0.30", "its_own_atoms'_wavenumbers_cm⁻¹": [864, 611, 481, 351, 318, 248], "formation_energy_eV": {"r²SCAN": 4.77, "HSE06": 5.31, "DD-PBE0": 6.48, "HISS": 6.3, "HSE06, relaxed": 5.33}, "of_which_the_images'_correction_in_r²SCAN_eV": 0.37}, {"charge": "+1", "starting_structures": "11, of which 10 spread the hole over many atoms", "atoms_with_at_least_0.1_of_the_hole's_spin": [{"atom": "O", "its_metals_(and_how_many_O_each_has)": "Ga at 1.84 Å (5 O), Ga at 1.94 Å (5 O), Zn at 2.08 Å (5 O)", "Bader_charge_e": -1.15, "spin": 0.29}, {"atom": "O", "its_metals_(and_how_many_O_each_has)": "Ga at 1.84 Å (4 O), Ga at 1.86 Å (5 O), Ga at 2.11 Å (5 O)", "Bader_charge_e": -1.16, "spin": 0.26, "from_the_first_Å": 2.56}, {"atom": "O", "its_metals_(and_how_many_O_each_has)": "Ga at 1.87 Å (5 O), Ga at 1.90 Å (5 O), Ga at 1.98 Å (5 O)", "Bader_charge_e": -1.22, "spin": 0.12, "from_the_first_Å": 5.11}], "from_the_chosen_site_Å": 0.31, "film's_change": {"furthest_move": "Zn by 1.26 Å", "move_over_0.5_Å": "1 Zn, 1 Ga and 1 O", "bonds_broken": "1 Ga–O and 3 Zn–O", "bonds_made": "1 Ga–O and 2 Zn–O"}, "atoms_within_3.5_Å_xyz": "O 0.00 0.00 0.00; Ga 1.38 -0.06 -1.23; Ga 0.05 -0.81 1.76; Zn -0.68 1.96 -0.12; O 0.10 -2.42 0.83; O 0.93 2.02 -1.33; O -2.48 1.15 -0.23; O -1.57 0.09 2.25; O 0.85 -1.90 -1.85; Ga -0.55 -2.59 -0.88; O 0.98 0.55 2.61; Ga -2.43 0.01 -1.69; O 2.86 -0.91 -0.40; O -2.24 -1.80 -1.10; O -1.18 0.70 -2.88; O -0.13 2.94 1.47; Ga -3.15 0.33 1.30; O 1.70 0.29 -3.03", "formation_energy_eV": {"r²SCAN": 2.7, "HSE06": 3.47, "DD-PBE0": 4.2, "HISS": 4.29, "HSE06, relaxed": 3.27}, "of_which_the_images'_correction_in_r²SCAN_eV": 0.11, "the_hole_as_it_relaxed_in_HSE06_directly,_with_that_method's_lengths_and_spins": {"atoms_with_at_least_0.1_of_the_hole's_spin": [{"atom": "O", "its_metals_(and_how_many_O_each_has)": "Ga at 1.90 Å (5 O), Ga at 1.99 Å (5 O), Zn at 2.38 Å (5 O)", "spin": 0.62}, {"atom": "O", "its_metals_(and_how_many_O_each_has)": "Ga at 1.84 Å (5 O), Ga at 1.85 Å (4 O), Ga at 2.05 Å (5 O)", "spin": 0.24, "from_the_first_Å": 2.32}], "from_the_chosen_site_Å": 0.42, "from_the_other_charges'_forms_Å": {"+2": 3.3}, "film's_change": {"furthest_move": "Ga by 0.50 Å", "bonds_made": "1 Ga–O"}, "formation_energy_eV": {"HSE06, relaxed": 3.35}}}], "between_the_charges'_forms_in_r²SCAN_Å": {"+2 and +1": 3.5}, "levels_from_the_conduction_edge_eV": {"(+2/0)": {"r²SCAN": -2.38, "HSE06": -2.65, "DD-PBE0": -3.24, "HISS": -3.15, "HSE06, relaxed": -2.66}, "(+2/+1)": {"r²SCAN": -2.07, "HSE06": -1.84, "DD-PBE0": -2.28, "HISS": -2.01, "HSE06, relaxed": -2.06}, "(+1/0)": {"r²SCAN": -2.7, "HSE06": -3.47, "DD-PBE0": -4.2, "HISS": -4.29, "HSE06, relaxed": -3.27}}, "those_levels_over_the_valence_edge_eV": {"(+2/0)": {"r²SCAN": 0.0, "HSE06": 0.97, "DD-PBE0": 1.71, "HISS": 1.48, "HSE06, relaxed": 1.0}, "(+2/+1)": {"r²SCAN": 0.31, "HSE06": 1.79, "DD-PBE0": 2.67, "HISS": 2.62, "HSE06, relaxed": 1.6}, "(+1/0)": {"r²SCAN": -0.31, "HSE06": 0.16, "DD-PBE0": 0.75, "HISS": 0.35, "HSE06, relaxed": 0.39}}, "correlation_energy_U,_the_second_electron's_level_less_the_first's_eV": {"r²SCAN": -0.62, "HSE06": -1.63, "DD-PBE0": -1.92, "HISS": -2.28, "HSE06, relaxed": -1.21}, "notes": ["At charge +1, r²SCAN's search also reached a form that is 0.18 eV lower, but isn't counted, as it spreads its hole over many atoms.", "In r²SCAN the level (+1/0) is under the valence edge, so that charge's holes would rather be in the band."], "note_on_the_runs": "A run of rough relaxations has up to four, with the time of all and the steps of the longest.", "run_times": ["rough r²SCAN relaxations of a search, in our DFT code, 36 runs (174 atoms): 65 to 1,819 s each on 4 vCPUs (AMD EPYC, Intel Xeon).", "relaxations with a learned potential, and not DFT (174 atoms): 8 s on one shared H100.", "r²SCAN relaxation and single point, in our DFT code, 5 runs (174 atoms): 141 to 933 s each on 8 vCPUs (AMD EPYC, Intel Xeon).", "single points in HSE06, DD-PBE0, HISS, with the search for lower states, in our DFT code, 3 runs (174 atoms): 38 to 129 s each on one H100.", "HSE06 relaxation and single point, in our DFT code, 4 runs (174 atoms): 23 to 66 s each on one H100.", "r²SCAN force constants by finite differences, in our DFT code, 2 runs (174 atoms): 384 to 1,054 s each on 8 vCPUs (AMD EPYC, Intel Xeon).", "single points in r²SCAN, HSE06, DD-PBE0, HISS, with the search for lower states, in our DFT code (174 atoms): 127 s on one H100.", "single points in HSE06, with the search for lower states, in our DFT code (174 atoms): 49 s on one H100."]}